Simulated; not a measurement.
{"formula": "Ba6Pd2AgAu", "space_group": "R3", "property": "electric field gradients and quadrupole couplings", "method": {"name": "r²SCAN", "program": "our DFT code", "known_error": "These runs use's own PAW data, which differ from the ground state's."}, "notes": ["The gradients are for atoms at rest. Vzz is the tensor's principal value of largest size. A coupling is the size of eQVzz/h, for the isotope's tabulated quadrupole moment Q (Stone, IAEA, INDC(NDS)-0833, 2021). A site's number counts its element's sites in the structure's order.", "Spin–orbit coupling is left out, which can move the gradients at and beside Au. In our tests it moved some heavy elements' by next to nothing, and Bi's in Bi₂Se₃ by over half."], "caution": "Some of these results are doubtful; see the notes after them.", "structure": {"cell": {"a": 8.089, "c": 22.651}, "sites": [["Ba", "9b", 0.0028, 0.3525, 0], ["Ba", "9b", 0.0059, 0.642, 0.5016], ["Pd", "3a", 0, 0, 0.2496], ["Pd", "3a", 0, 0, 0.7473], ["Ag", "3a", 0, 0, 0.4279], ["Au", "3a", 0, 0, 0.9262]], "relaxed_in": "r²SCAN", "starting_structure": "a calculated one from the Alexandria database"}, "values": {"sites": {"Ba1": {"Vzz_1e21_V_per_m2": 5.71, "asymmetry": 0.93, "isotope": "137Ba", "quadrupole_coupling_size_MHz": 32.6, "highest_NQR_line_MHz": 18.5}, "Ba2": {"Vzz_1e21_V_per_m2": 5.59, "asymmetry": 0.92, "isotope": "137Ba", "quadrupole_coupling_size_MHz": 31.9, "highest_NQR_line_MHz": 18.0}, "Pd1": {"Vzz_1e21_V_per_m2": -0.31, "asymmetry": 0.0, "isotope": "105Pd", "quadrupole_coupling_size_MHz": 4.87, "highest_NQR_line_MHz": 1.46}, "Pd2": {"Vzz_1e21_V_per_m2": -0.13, "asymmetry": 0.0, "isotope": "105Pd", "quadrupole_coupling_size_MHz": 2.02, "highest_NQR_line_MHz": 0.605}, "Ag": {"Vzz_1e21_V_per_m2": -1.62, "asymmetry": 0.0}, "Au": {"Vzz_1e21_V_per_m2": -2.65, "asymmetry": 0.0, "Vzz_axis": "along c", "isotope": "197Au", "quadrupole_coupling_size_MHz": 35.1, "highest_NQR_line_MHz": 17.5}}}, "ground_state": {"method": "r²SCAN", "program": "our DFT code", "energy_above_hull_meV_per_atom": 48, "magnetic_order": "none"}, "notes_on_the_results": {"notes": ["By Löwdin's projections in our DFT code, Au's d orbitals hold 9.71 electrons, and dxy + dx²−y² − (dxz + dyz)/2 − dz² is 0.00, with z along the axis of Vzz. These counts move charge from anions to cations, so they compare only between sites with like neighbours, and to about 0.03 electron. A positive imbalance makes Vzz more positive, but uneven p orbitals, which aren't counted, often outweigh it.", "The gradient at Pd1 and Pd2 is what is left of large parts that cancel. In our repeats of gradients over 0.3 × 10²¹ V/m² that passed our other checks, our DFT code's and VASP's sizes differed by over a quarter at 3 of 36 sites of Pd.", "The gradient at Au is less sure than the known error says. Those of linear gold(I) were 11 to 38% too small, and those of square-planar gold(III) up to 1.9 mm/s off, most of all where the measured one is near zero.", "At Ba1, Ba2, Pd1, Pd2 and Ag, a coarser mesh of k-points may change the gradient by up to a quarter, or by 0.04 × 10²¹ V/m² where it is small.", "Where the asymmetry is near 1, Vzz's sign and axis say little."]}, "run_times": {"this_property": ["Our DFT code, r²SCAN single point with electric field gradients (10 atoms, 10×10×10 k-mesh): 75 s on 16 vCPUs (Intel Xeon).", "Our DFT code, r²SCAN single point with electric field gradients on a coarser k-mesh as a check (10 atoms, 448 k-points): 1.7 min on 4 vCPUs (Intel Xeon).", "Our DFT code, r²SCAN single point (10 atoms, 6×6×6 k-mesh): 19 s on 16 vCPUs (AMD EPYC).", "Together these used 32 vCPU-minutes."]}}